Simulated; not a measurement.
{"material": "monolayer GeS on Sn(100)", "family": "contacts to monolayer semiconductors", "design": {"channel": "GeS", "contact": "Sn", "face": null}, "system": "monolayer GeS on Sn(100)", "channel": "GeS", "contact": "Sn", "contact_structure": "white tin", "contact_face": "(100)", "method": "One unstrained sheet on a slab of the contact, relaxed in r²SCAN+rVV10 by our DFT code, with 0.1 eV of Gaussian smearing, from a structure that the learned potential PET-MAD had chosen and relaxed. The free sheet's HSE06 band edges, with spin–orbit shifts from r²SCAN in VASP, are placed by the electrostatic potential at the sheet's innermost atoms. The values are the cells' weighted mean.", "check_against_measurements": {"summary": "Against published spectra of 18 monolayers on clean conductors (such as those of Bruix et al.), hole barriers were 0.20 eV off (root mean square, and 0.64 at worst), and the change from one channel to another 0.13 eV off, while three monolayer transistors' electron barriers (Xing et al. and Liu et al.) were 0.16 to 0.63 eV under the calculated ones. The change from one contact to another is much less sure: in those spectra it was 0.23 eV off, no better than predicting no change (0.20), and in devices, mostly of thicker flakes that were calculated as one sheet, it was 0.34 eV off against 0.42, a gain that rests on one laboratory's series, with only 5 of 14 large calculated changes measured at half their size or more. One more measured contact gave no result, as its relaxation didn't settle. A later comparison, with one spectrum each of MoSSe, WSSe, PtTe₂, phosphorene, arsenene and PbI₂ (such as that of Sakano et al.), was worse: their hole barriers were 0.38 eV off (0.73 for phosphorene), and a change of channel 0.41 eV, against 0.73 for predicting none. Beyond those, only the dichalcogenides of Mo and W, PtSe₂, InSe and GaSe were compared. The other properties, the metallic compounds and most of the other contacts weren't.", "properties": {"electron barrier": {"bar": "missed, with an error of 0.23 eV in a change of contact in spectra, against 0.20 for predicting no change, though it met the bar in devices and, over all the spectra, for a change of channel", "least_change_taken_as_resolved": "0.45 eV"}, "hole barrier": {"bar": "missed, with an error of 0.23 eV in a change of contact in spectra, against 0.20 for predicting no change, though it met the bar in devices and, over all the spectra, for a change of channel", "least_change_taken_as_resolved": "0.45 eV"}}, "failed": {"a barrier's change between two contacts, against spectra": "an error in a change of 0.23 eV, against a bar of 0.40 and 0.20 for predicting no change, though it beat that against devices"}}, "limits": "This is an ideal, clean and static contact to an undoped sheet, unlike a metal that is evaporated straight onto one. The free sheet's edges are moved rigidly, which leaves out the contact's screening of the gap and the mixing of their states. Barriers read from transistors can be far lower. Only pure Fe, Co and Ni have spin, and no charge density wave is looked for, though a contact's free top layer can relax into one. The sheet can shift one thin slab's work function by up to about 0.3 eV.", "definitions": "The electron barrier is the sheet's conduction edge less the Fermi level, and the hole barrier the Fermi level less its valence edge. The spacing is between the two facing planes of atoms. The work of separation parts the two without letting either relax.", "free_sheet": {"structure": "puckered", "lattice_A": [3.532, 4.607], "ionisation_energy_eV": 5.555, "electron_affinity_eV": 3.155}, "values": {"electron_barrier_eV": 1.077, "hole_barrier_eV": 1.323, "work_function_of_slab_underside_eV": 4.227, "vacuum_level_change_on_adding_sheet_eV": 0.106, "rigid_work_of_separation_J_per_m2": 0.468, "spacing_between_outer_planes_A": 3.111}, "cells": [{"contact_thickness": "4 planes", "contact_strains": [0.0129, -0.0091], "area_A2": 130.19, "weight": 0.5, "values": {"electron_barrier_eV": 1.066, "hole_barrier_eV": 1.333, "work_function_of_slab_underside_eV": 4.208, "vacuum_level_change_on_adding_sheet_eV": 0.096, "rigid_work_of_separation_J_per_m2": 0.455, "spacing_between_outer_planes_A": 3.122}, "largest_force_eV_per_A": 0.032, "structure_from_learned_potential": {"cell_A": [[-3.532, 4.607, 0.0], [-17.662, -13.82, 0.0], [0.0, 0.0, 28.467]], "symbols": ["Ge", "Ge", "S", "S", "Ge", "Ge", "S", "S", "Ge", "Ge", "S", "S", "Ge", "Ge", "S", "S", "Ge", "Ge", "S", "S", "Ge", "Ge", "S", "S", "Ge", "Ge", "S", "S", "Ge", "Ge", "S", "S", "Sn", "Sn", "Sn", "Sn", "Sn", "Sn", "Sn", "Sn", "Sn", "Sn", "Sn", "Sn", "Sn", "Sn", "Sn", "Sn", "Sn", "Sn", "Sn", "Sn", "Sn", "Sn", "Sn", "Sn", "Sn", "Sn", "Sn", "Sn", "Sn", "Sn", "Sn", "Sn", "Sn", "Sn", "Sn", "Sn", "Sn", "Sn", "Sn", "Sn", "Sn", "Sn", "Sn", "Sn", "Sn", "Sn", "Sn", "Sn", "Sn", "Sn", "Sn", "Sn", "Sn", "Sn", "Sn", "Sn"], "positions_A": [[-20.816, -5.474, 18.726], [-19.047, -3.24, 21.437], [-20.851, -4.809, 21.065], [-19.044, -2.598, 19.107], [-17.222, -5.545, 18.768], [-15.5, -3.285, 21.467], [-17.289, -4.862, 21.11], [-15.51, -2.632, 19.124], [-17.258, -1.001, 18.776], [-15.532, 1.321, 21.459], [-17.278, -0.291, 21.129], [-15.529, 1.974, 19.114], [-13.77, -1.034, 18.785], [-11.987, 1.316, 21.422], [-13.751, -0.269, 21.102], [-11.993, 1.965, 19.06], [-10.249, -1.028, 18.765], [-8.444, 1.287, 21.444], [-10.219, -0.288, 21.103], [-8.437, 1.935, 19.109], [-10.19, 3.518, 18.766], [-8.46, 5.931, 21.441], [-10.2, 4.313, 21.084], [-8.465, 6.61, 19.099], [-6.713, 3.594, 18.756], [-4.969, 6.02, 21.371], [-6.684, 4.365, 21.088], [-4.953, 6.706, 19.02], [-3.222, 3.616, 18.747], [-1.406, 6.033, 21.353], [-3.188, 4.447, 21.008], [-1.398, 6.703, 19.009], [0.095, -0.09, 15.895], [-2.494, -1.87, 15.665], [-5.044, -3.776, 15.627], [-7.506, -5.803, 15.729], [-10.08, -7.905, 15.68], [-12.667, -9.837, 15.751], [-15.157, -11.911, 15.675], [-18.799, -11.181, 15.62], [-3.764, 0.812, 15.647], [-6.296, -1.059, 15.777], [-8.714, -3.082, 15.669], [-11.167, -5.085, 15.77], [-13.76, -7.046, 15.686], [-16.291, -9.11, 15.746], [-3.027, 1.317, 12.817], [-5.55, -0.657, 12.817], [-8.073, -2.631, 12.817], [-10.596, -4.606, 12.817], [-13.12, -6.58, 12.817], [-15.643, -8.554, 12.817], [-18.166, -10.529, 12.817], [-4.162, 4.114, 12.816], [-6.685, 2.139, 12.816], [-9.208, 0.165, 12.816], [-11.732, -1.809, 12.816], [-14.255, -3.784, 12.816], [-16.778, -5.758, 12.816], [-19.301, -7.732, 12.816], [-2.521, -1.972, 9.89], [-5.044, -3.946, 9.89], [-7.568, -5.921, 9.89], [-10.091, -7.895, 9.89], [-12.614, -9.869, 9.89], [-15.137, -11.844, 9.89], [-17.66, -13.818, 9.89], [-3.656, 0.824, 9.89], [-6.179, -1.15, 9.89], [-8.703, -3.124, 9.89], [-11.226, -5.099, 9.89], [-13.749, -7.073, 9.89], [-16.272, -9.047, 9.89], [-18.796, -11.022, 9.89], [-5.548, -0.655, 7.001], [-8.071, -2.629, 7.001], [-10.594, -4.604, 7.001], [-13.118, -6.578, 7.001], [-15.641, -8.552, 7.001], [-18.164, -10.526, 7.001], [-3.025, 1.319, 7.001], [-3.151, -2.465, 7.0], [-5.674, -4.44, 7.0], [-8.197, -6.414, 7.0], [-10.72, -8.388, 7.0], [-13.243, -10.362, 7.0], [-15.767, -12.337, 7.0], [-0.627, -0.491, 7.0]]}, "structure_after_dft": {"cell_A": [[-3.532, 4.607, 0.0], [-17.662, -13.82, 0.0], [0.0, 0.0, 28.467]], "symbols": ["Ge", "Ge", "S", "S", "Ge", "Ge", "S", "S", "Ge", "Ge", "S", "S", "Ge", "Ge", "S", "S", "Ge", "Ge", "S", "S", "Ge", "Ge", "S", "S", "Ge", "Ge", "S", "S", "Ge", "Ge", "S", "S", "Sn", "Sn", "Sn", "Sn", "Sn", "Sn", "Sn", "Sn", "Sn", "Sn", "Sn", "Sn", "Sn", "Sn", "Sn", "Sn", "Sn", "Sn", "Sn", "Sn", "Sn", "Sn", "Sn", "Sn", "Sn", "Sn", "Sn", "Sn", "Sn", "Sn", "Sn", "Sn", "Sn", "Sn", "Sn", "Sn", "Sn", "Sn", "Sn", "Sn", "Sn", "Sn", "Sn", "Sn", "Sn", "Sn", "Sn", "Sn", "Sn", "Sn", "Sn", "Sn", "Sn", "Sn", "Sn", "Sn"], "positions_A": [[-20.856, -5.544, 18.784], [-19.052, -3.249, 21.423], [-20.835, -4.842, 21.121], [-19.06, -2.591, 19.096], [-17.27, -5.56, 18.785], [-15.502, -3.295, 21.442], [-17.295, -4.868, 21.127], [-15.506, -2.628, 19.113], [-17.266, -1.006, 18.773], [-15.524, 1.296, 21.459], [-17.281, -0.301, 21.138], [-15.511, 1.969, 19.131], [-13.744, -1.022, 18.824], [-11.981, 1.307, 21.41], [-13.745, -0.295, 21.145], [-11.978, 1.979, 19.06], [-10.234, -1.01, 18.802], [-8.458, 1.306, 21.468], [-10.219, -0.295, 21.148], [-8.446, 1.983, 19.141], [-10.197, 3.602, 18.836], [-8.458, 5.921, 21.489], [-10.218, 4.315, 21.181], [-8.46, 6.603, 19.158], [-6.693, 3.608, 18.844], [-4.951, 5.965, 21.462], [-6.688, 4.333, 21.192], [-4.953, 6.638, 19.128], [-3.194, 3.622, 18.852], [-1.395, 5.988, 21.38], [-3.17, 4.383, 21.149], [-1.411, 6.646, 19.027], [-0.023, -0.094, 15.738], [-2.591, -2.019, 15.677], [-5.135, -3.95, 15.67], [-7.636, -5.926, 15.702], [-10.166, -7.932, 15.678], [-12.684, -9.886, 15.695], [-15.185, -11.943, 15.68], [-18.694, -11.027, 15.673], [-3.596, 0.869, 15.667], [-6.151, -1.059, 15.694], [-8.652, -3.058, 15.679], [-11.154, -5.027, 15.715], [-13.68, -7.01, 15.691], [-16.153, -9.013, 15.704], [-3.027, 1.317, 12.802], [-5.55, -0.657, 12.802], [-8.073, -2.631, 12.802], [-10.596, -4.606, 12.802], [-13.12, -6.58, 12.802], [-15.643, -8.554, 12.802], [-18.166, -10.529, 12.802], [-4.162, 4.114, 12.801], [-6.685, 2.139, 12.801], [-9.208, 0.165, 12.801], [-11.732, -1.809, 12.801], [-14.255, -3.784, 12.801], [-16.778, -5.758, 12.801], [-19.301, -7.732, 12.801], [-2.521, -1.972, 9.847], [-5.044, -3.946, 9.847], [-7.568, -5.921, 9.847], [-10.091, -7.895, 9.847], [-12.614, -9.869, 9.847], [-15.137, -11.844, 9.847], [-17.66, -13.818, 9.847], [-3.656, 0.824, 9.847], [-6.179, -1.15, 9.847], [-8.703, -3.124, 9.847], [-11.226, -5.099, 9.847], [-13.749, -7.073, 9.847], [-16.272, -9.047, 9.847], [-18.796, -11.022, 9.847], [-5.548, -0.655, 6.985], [-8.071, -2.629, 6.985], [-10.594, -4.604, 6.985], [-13.118, -6.578, 6.985], [-15.641, -8.552, 6.985], [-18.164, -10.526, 6.985], [-3.025, 1.319, 6.985], [-3.151, -2.465, 6.984], [-5.674, -4.44, 6.984], [-8.197, -6.414, 6.984], [-10.72, -8.388, 6.984], [-13.243, -10.362, 6.984], [-15.767, -12.337, 6.984], [-0.627, -0.491, 6.984]]}}, {"contact_thickness": "5 planes", "contact_strains": [0.0129, -0.0091], "area_A2": 130.19, "weight": 0.5, "values": {"electron_barrier_eV": 1.087, "hole_barrier_eV": 1.313, "work_function_of_slab_underside_eV": 4.246, "vacuum_level_change_on_adding_sheet_eV": 0.117, "rigid_work_of_separation_J_per_m2": 0.481, "spacing_between_outer_planes_A": 3.1}, "largest_force_eV_per_A": 0.02, "structure_from_learned_potential": {"cell_A": [[-3.532, 4.607, 0.0], [-17.662, -13.82, 0.0], [0.0, 0.0, 31.404]], "symbols": ["Ge", "Ge", "S", "S", "Ge", "Ge", "S", "S", "Ge", "Ge", "S", "S", "Ge", "Ge", "S", "S", "Ge", "Ge", "S", "S", "Ge", "Ge", "S", "S", "Ge", "Ge", "S", "S", "Ge", "Ge", "S", "S", "Sn", "Sn", "Sn", "Sn", "Sn", "Sn", "Sn", "Sn", "Sn", "Sn", "Sn", "Sn", "Sn", "Sn", "Sn", "Sn", "Sn", "Sn", "Sn", "Sn", "Sn", "Sn", "Sn", "Sn", "Sn", "Sn", "Sn", "Sn", "Sn", "Sn", "Sn", "Sn", "Sn", "Sn", "Sn", "Sn", "Sn", "Sn", "Sn", "Sn", "Sn", "Sn", "Sn", "Sn", "Sn", "Sn", "Sn", "Sn", "Sn", "Sn", "Sn", "Sn", "Sn", "Sn", "Sn", "Sn", "Sn", "Sn", "Sn", "Sn", "Sn", "Sn", "Sn", "Sn", "Sn", "Sn", "Sn", "Sn", "Sn", "Sn"], "positions_A": [[-20.772, -5.466, 21.673], [-19.004, -3.227, 24.379], [-20.803, -4.801, 24.011], [-19.003, -2.586, 22.049], [-17.184, -5.544, 21.705], [-15.467, -3.259, 24.404], [-17.247, -4.844, 24.044], [-15.477, -2.611, 22.062], [-17.224, -0.982, 21.714], [-15.499, 1.351, 24.395], [-17.244, -0.26, 24.066], [-15.497, 2.001, 22.051], [-13.74, -1.011, 21.725], [-11.957, 1.345, 24.36], [-13.72, -0.24, 24.04], [-11.96, 1.996, 22.0], [-10.217, -0.995, 21.703], [-8.41, 1.314, 24.387], [-10.188, -0.258, 24.041], [-8.401, 1.96, 22.052], [-10.153, 3.546, 21.71], [-8.423, 5.953, 24.39], [-10.166, 4.339, 24.028], [-8.427, 6.627, 22.05], [-6.671, 3.613, 21.701], [-4.928, 6.04, 24.318], [-6.646, 4.39, 24.033], [-4.913, 6.725, 21.968], [-3.186, 3.638, 21.69], [-1.361, 6.038, 24.302], [-3.15, 4.462, 23.957], [-1.355, 6.705, 21.955], [0.085, -0.107, 18.808], [-2.516, -1.895, 18.607], [-5.074, -3.802, 18.574], [-7.535, -5.836, 18.663], [-10.1, -7.923, 18.627], [-12.686, -9.838, 18.695], [-15.167, -11.92, 18.615], [-18.746, -11.15, 18.574], [-3.706, 0.851, 18.606], [-6.249, -1.023, 18.718], [-8.671, -3.059, 18.619], [-11.133, -5.065, 18.712], [-13.734, -7.015, 18.634], [-16.253, -9.083, 18.687], [-3.027, 1.317, 15.749], [-5.55, -0.657, 15.749], [-8.073, -2.631, 15.749], [-10.596, -4.606, 15.749], [-13.12, -6.58, 15.749], [-15.643, -8.554, 15.749], [-18.166, -10.529, 15.749], [-4.162, 4.114, 15.749], [-6.685, 2.139, 15.749], [-9.208, 0.165, 15.749], [-11.732, -1.809, 15.749], [-14.255, -3.784, 15.749], [-16.778, -5.758, 15.749], [-19.301, -7.732, 15.749], [-2.521, -1.972, 12.825], [-5.044, -3.946, 12.825], [-7.568, -5.921, 12.825], [-10.091, -7.895, 12.825], [-12.614, -9.869, 12.825], [-15.137, -11.844, 12.825], [-17.66, -13.818, 12.825], [-3.656, 0.824, 12.824], [-6.179, -1.15, 12.824], [-8.703, -3.124, 12.824], [-11.226, -5.099, 12.824], [-13.749, -7.073, 12.824], [-16.272, -9.047, 12.824], [-18.796, -11.022, 12.824], [-5.548, -0.655, 9.893], [-8.071, -2.629, 9.893], [-10.594, -4.604, 9.893], [-13.118, -6.578, 9.893], [-15.641, -8.552, 9.893], [-18.164, -10.526, 9.893], [-3.025, 1.319, 9.893], [-3.151, -2.465, 9.892], [-5.674, -4.44, 9.892], [-8.197, -6.414, 9.892], [-10.72, -8.388, 9.892], [-13.243, -10.362, 9.892], [-15.767, -12.337, 9.892], [-0.627, -0.491, 9.892], [-5.042, -3.944, 7.001], [-7.566, -5.919, 7.001], [-10.089, -7.893, 7.001], [-12.612, -9.867, 7.001], [-15.135, -11.842, 7.001], [-17.658, -13.816, 7.001], [-2.519, -1.97, 7.001], [-6.177, -1.148, 7.0], [-8.701, -3.122, 7.0], [-11.224, -5.096, 7.0], [-13.747, -7.071, 7.0], [-16.27, -9.045, 7.0], [-18.793, -11.019, 7.0], [-3.654, 0.826, 7.0]]}, "structure_after_dft": {"cell_A": [[-3.532, 4.607, 0.0], [-17.662, -13.82, 0.0], [0.0, 0.0, 31.404]], "symbols": ["Ge", "Ge", "S", "S", "Ge", "Ge", "S", "S", "Ge", "Ge", "S", "S", "Ge", "Ge", "S", "S", "Ge", "Ge", "S", "S", "Ge", "Ge", "S", "S", "Ge", "Ge", "S", "S", "Ge", "Ge", "S", "S", "Sn", "Sn", "Sn", "Sn", "Sn", "Sn", "Sn", "Sn", "Sn", "Sn", "Sn", "Sn", "Sn", "Sn", "Sn", "Sn", "Sn", "Sn", "Sn", "Sn", "Sn", "Sn", "Sn", "Sn", "Sn", "Sn", "Sn", "Sn", "Sn", "Sn", "Sn", "Sn", "Sn", "Sn", "Sn", "Sn", "Sn", "Sn", "Sn", "Sn", "Sn", "Sn", "Sn", "Sn", "Sn", "Sn", "Sn", "Sn", "Sn", "Sn", "Sn", "Sn", "Sn", "Sn", "Sn", "Sn", "Sn", "Sn", "Sn", "Sn", "Sn", "Sn", "Sn", "Sn", "Sn", "Sn", "Sn", "Sn", "Sn", "Sn"], "positions_A": [[-20.801, -5.515, 21.716], [-19.017, -3.234, 24.382], [-20.801, -4.823, 24.06], [-19.011, -2.577, 22.047], [-17.214, -5.541, 21.743], [-15.471, -3.272, 24.412], [-17.259, -4.848, 24.096], [-15.472, -2.608, 22.073], [-17.225, -0.981, 21.745], [-15.488, 1.329, 24.414], [-17.247, -0.272, 24.112], [-15.484, 1.985, 22.072], [-13.718, -1.0, 21.778], [-11.94, 1.333, 24.349], [-13.71, -0.262, 24.105], [-11.944, 1.987, 21.981], [-10.207, -1.003, 21.726], [-8.413, 1.326, 24.386], [-10.181, -0.269, 24.076], [-8.404, 1.985, 22.047], [-10.158, 3.596, 21.755], [-8.418, 5.948, 24.405], [-10.175, 4.34, 24.097], [-8.415, 6.629, 22.062], [-6.655, 3.618, 21.743], [-4.92, 5.999, 24.38], [-6.651, 4.366, 24.104], [-4.91, 6.678, 22.028], [-3.158, 3.667, 21.772], [-1.357, 6.008, 24.324], [-3.138, 4.416, 24.085], [-1.36, 6.669, 21.958], [-0.016, -0.105, 18.692], [-2.582, -1.999, 18.639], [-5.139, -3.927, 18.604], [-7.617, -5.914, 18.67], [-10.161, -7.945, 18.626], [-12.704, -9.888, 18.661], [-15.194, -11.936, 18.636], [-18.702, -11.049, 18.624], [-3.61, 0.874, 18.608], [-6.167, -1.039, 18.679], [-8.643, -3.047, 18.627], [-11.137, -5.039, 18.677], [-13.687, -6.998, 18.64], [-16.196, -9.035, 18.675], [-3.027, 1.317, 15.718], [-5.55, -0.657, 15.718], [-8.073, -2.631, 15.718], [-10.596, -4.606, 15.718], [-13.12, -6.58, 15.718], [-15.643, -8.554, 15.718], [-18.166, -10.529, 15.718], [-4.162, 4.114, 15.718], [-6.685, 2.139, 15.718], [-9.208, 0.165, 15.718], [-11.732, -1.809, 15.718], [-14.255, -3.784, 15.718], [-16.778, -5.758, 15.718], [-19.301, -7.732, 15.718], [-2.521, -1.972, 12.805], [-5.044, -3.946, 12.805], [-7.568, -5.921, 12.805], [-10.091, -7.895, 12.805], [-12.614, -9.869, 12.805], [-15.137, -11.844, 12.805], [-17.66, -13.818, 12.805], [-3.656, 0.824, 12.805], [-6.179, -1.15, 12.805], [-8.703, -3.124, 12.805], [-11.226, -5.099, 12.805], [-13.749, -7.073, 12.805], [-16.272, -9.047, 12.805], [-18.796, -11.022, 12.805], [-5.548, -0.655, 9.883], [-8.071, -2.629, 9.883], [-10.594, -4.604, 9.883], [-13.118, -6.578, 9.883], [-15.641, -8.552, 9.883], [-18.164, -10.526, 9.883], [-3.025, 1.319, 9.883], [-3.151, -2.465, 9.882], [-5.674, -4.44, 9.882], [-8.197, -6.414, 9.882], [-10.72, -8.388, 9.882], [-13.243, -10.362, 9.882], [-15.767, -12.337, 9.882], [-0.627, -0.491, 9.882], [-5.042, -3.944, 6.992], [-7.566, -5.919, 6.992], [-10.089, -7.893, 6.992], [-12.612, -9.867, 6.992], [-15.135, -11.842, 6.992], [-17.658, -13.816, 6.992], [-2.519, -1.97, 6.992], [-6.177, -1.148, 6.992], [-8.701, -3.122, 6.992], [-11.224, -5.096, 6.992], [-13.747, -7.071, 6.992], [-16.27, -9.045, 6.992], [-18.793, -11.019, 6.992], [-3.654, 0.826, 6.992]]}}], "run_times": ["starting structure from the learned potential PET-MAD, 2 runs (88 to 102 atoms): 62 to 65 s each on 16 vCPUs (AMD EPYC).", "r²SCAN+rVV10 relaxation in our DFT code (88 atoms): 2,841 s on 16 vCPUs (Intel Xeon).", "r²SCAN+rVV10 single point in our DFT code, 2 runs (88 to 102 atoms): 176 to 194 s each on 60 vCPUs (AMD EPYC).", "r²SCAN+rVV10 single points on the whole and its two parts in our DFT code (88 atoms): 318 s on 16 vCPUs (AMD EPYC).", "r²SCAN+rVV10 relaxation in our DFT code (102 atoms): 767 s on 60 vCPUs (AMD EPYC).", "r²SCAN+rVV10 single points on the whole and its two parts in our DFT code (102 atoms): 173 s on 60 vCPUs (AMD EPYC)."]}